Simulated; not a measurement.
{"formula": "Zr4PS5", "space_group": "C2/m", "property": "phonon-limited electrical resistivity", "method": {"name": "An attempt at harmonic phonons and their coupling to the electrons by linear response in r²SCAN, without spin–orbit coupling, and then at the Boltzmann equation, whose result our own script scales to the converged plasma energy", "program": "dft", "known_error": "In our tests, several metals that have been made had an imaginary phonon in PBEsol, and of the 48 that didn't, three had one in r²SCAN."}, "notes": ["The DFT code relaxed the crystal again in r²SCAN, where its volume is the same. Linear response gave its harmonic phonons and their coupling to the electrons, on a mesh that stands for a supercell 11 Å wide. The electrons' smearing of 0.4 eV, with which the phonons were calculated, can hide a weak charge-density wave. For the sums over the Fermi surface, the phonons and their coupling were interpolated onto a much denser mesh."], "caution": "Some of these results are doubtful; see the notes after them.", "structure": {"cell": {"a": 15.963, "b": 3.687, "c": 7.369, "beta": 102.45}, "sites": [["Zr", "4i", 0.1653, 0, 0.0869], ["Zr", "4i", 0.499, 0, 0.7563], ["P", "2a", 0, 0, 0], ["S", "2c", 0, 0, 0.5], ["S", "4i", 0.3313, 0, 0.1687], ["S", "4i", 0.3348, 0, 0.6742]], "relaxed_in": "r²SCAN", "starting_structure": "a calculated one from the Alexandria database"}, "values": {"resistivity_300K_microohm_cm": null}, "ground_state": {"method": "r²SCAN", "program": "dft", "energy_above_hull_meV_per_atom": 25, "magnetic_order": "none"}, "notes_on_the_results": {"notes": ["No value is given. In r²SCAN it has an imaginary harmonic phonon, of 6.8i meV at q = (0, 0.4, 0.5) in the reciprocal axes of the cell that is given. The crystal may distort, or be held by its atoms' own motion, or the functional may be wrong. In that phonon, Zr has 91% of the atoms' mean square displacement. That displacement is 62% along b and 38% in the plane of a and c. Of the mean square motion between Zr and its nearest neighbours (S and P), 24% is along the bonds and the rest across them. There were 2 runs, in which the phonons' mesh, the k-points and the Fermi surface's mesh stood for supercells of the following widths. At 11, 33 and 89 Å, some phonons came out imaginary between the calculated wavevectors, and λ was 1.66. At 12, 37 and 98 Å, a calculated phonon was imaginary, at 6.8i meV. The last run that gave numbers is the one at 11, 33 and 89 Å.", "The run's numbers follow all the same. They may be far off.", "By the Boltzmann equation, phonons give a perfect crystal 164 μΩ cm at 300 K, as the inverse of its mean conductivity. Its principal values are 123 along b, 135 at 12° to a and 361 at 24° to c.", "Carriers, in r²SCAN: a plasma energy of 3.36 eV, 0.40 states per eV per atom at the Fermi level, and a root mean square speed of 0.48 × 10⁶ m/s. The plasma energy is a root mean square over directions. Its principal values are 1.90 at 19° to c, 3.68 along b and 4.10 at 6° to a.", "Scattering: λ = 1.66, and λ_tr = 1.75 with each collision counted by how much it turns the current. Half of λ_tr comes from phonons under 8.1 meV. The lifetime, by Drude's formula, is 2.64 fs.", "In μΩ cm, the resistivity is 1207 λ_tr over the square of the plasma energy in eV, times 0.97 for how fully 300 K excites the phonons, and times 0.90 for the rest: the current favours the states that scatter least, and the bands change within kT of the Fermi level. With only the temperature and the phonons' excitation changed, as in Ziman's formula, it rises by 0.350% per K at 300 K, and falls to 33.3 μΩ cm at 77 K, where that formula errs high. Half of the resistivity at 77 K comes from phonons under 7.6 meV.", "The mean free path, weighted by the current, is 2.05 nm. That is so short that a real crystal's resistivity would begin to saturate, below this value. A square wire 8 nm wide along b, the best of three directions at right angles, would have 144 μΩ cm, if its walls scatter every electron diffusely. Wires in other directions may differ: in our two tests on cubic metals, they gave up to 7% more in NiAl, and about twice as much in ReO₃.", "By Drude's formula, the resistivity is scaled from the plasma energy on the Fermi surface's mesh to the converged one. The mean free path isn't scaled, and its change with the mesh isn't given. With an eighth of the points on the mesh for the Fermi surface, the resistivity comes out 2% lower, and changes by up to 3% along single directions, and the wire's differs by 2%. The full mesh's density of states is within 3% of the converged one. These numbers are from the run at 11, 33 and 89 Å. At q = (0, 0, 0.5), q = (0.5, 0.5, 0), q = (0.5, 0.5, −0.5) and q = (1, 0, 0) in the reciprocal axes of the cell that is given, where a distortion would double the primitive cell, the phonons are merely interpolated, so an instability there could be missed. The usual correction of the interpolated phonons, from a finer mesh of k-points, couldn't be had, so they are interpolated plainly, which can put λ a fifth or more off.", "Its λ is over 1.3, and one so large is often overstated. In our test, three compounds with one got about two to four times the λ that measurements give. The resistivity rises with λ."]}, "run_times": {"this_property": ["r²SCAN single point (10 atoms, 48 k-points): 11 s on 4 vCPUs (Intel Xeon).", "r²SCAN single point (10 atoms, 450 k-points): 11 s on 16 vCPUs (Intel Xeon).", "r²SCAN relaxation (10 atoms, 200 k-points, 5 steps): 9 s on 16 vCPUs (Intel Xeon).", "r²SCAN DFPT electron–phonon coupling with its ground state, Boltzmann resistivity and Eliashberg equations (10 atoms, 162 k-points, 6-point q-mesh, 3,072-point fine k- and q-mesh): 33 min on 60 vCPUs (Intel Xeon).", "r²SCAN DFPT electron–phonon coupling with its ground state, Boltzmann resistivity and Eliashberg equations, stopped early after an imaginary phonon (10 atoms, 270 k-points, 10-point q-mesh): 3.6 min on 60 vCPUs (Intel Xeon).", "Together these used 37 vCPU-hours."]}}